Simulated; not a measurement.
{"series": "The ions of Mo(CO)₂₋ₙ(PMe3)ₙ, in the gas", "what_changes": "the number of CO ligands that PMe3 replaces, n", "about": "These values are gathered from the members' own records, and the series may have further members that aren't given here. A pair of members is compared in the methods that have both. The methods disagree on it if two put it in opposite orders, each by more than any stated margin, and it's otherwise too close to tell if one is within that margin. Signs are counted likewise. A percentage is null where the mean size is within the margin. Agreement between methods doesn't show that they're right.", "quantities": [{"quantity": "the vertical ionisation energy, in eV", "methods_and_checks": ["Single points in PySCF, in a triple-zeta basis with diffuse functions (quadruple zeta for CCSD(T)), on ωB97X-D3(BJ) structures, with a shared spin–orbit shift and, unless the value is vertical, zero-point energy. A member may never have been made. The check that follows covers only the members that are marked as within it. On 24 measured vertical ionisation energies of transition metals' compounds (d⁰ and d¹⁰ halides and oxides, metallocenes and two carbonyls), ωB97M-V is off by a mean of 0.22 eV (2.3%), which passes the limit of 5% that was set beforehand, as do its trends."], "members": [{"member": "Mo(CO)2", "note": "It's within the check. The singlet of Mo(CO)2 lies too close to its triplet to be sure of its spin.", "ωB97M-V": 7.27, "PBE0-D3(BJ)": 7.47, "r²SCAN-D4": 7.58, "B2GP-PLYP-D3(BJ)": 7.62, "CCSD(T)": 7.46}, {"member": "Mo(CO)(PMe3)", "note": "In the reference determinant of B2GP-PLYP-D3(BJ), Mo(CO)(PMe3) is a mixture of spins (⟨S²⟩ is 2.21, against 2.00 for a pure triplet), which makes B2GP-PLYP-D3(BJ) less sure.", "ωB97M-V": 5.9, "PBE0-D3(BJ)": 5.98, "r²SCAN-D4": 6.06, "B2GP-PLYP-D3(BJ)": 6.13, "CCSD(T)": 6.13}, {"member": "Mo(PMe3)2", "ωB97M-V": 4.11, "PBE0-D3(BJ)": 3.77, "r²SCAN-D4": 3.77, "B2GP-PLYP-D3(BJ)": 4.01}], "agreement": {"margin": 0.05, "all methods": {"on_each_member's_sign": {"agree": 3, "disagree": 0}, "on_each_pair's_order": {"agree": 3, "disagree": 0}}, "PBE0-D3(BJ) against ωB97M-V": {"on_each_member's_sign": {"agree": 3, "disagree": 0}, "on_each_pair's_order": {"agree": 3, "disagree": 0}, "mean_difference": -0.02, "mean_absolute_difference_as_percent_of_the_mean_size": 3.6, "mean_absolute_difference_in_changes_between_members_as_percent_of_their_mean_size": 17.1}, "r²SCAN-D4 against ωB97M-V": {"on_each_member's_sign": {"agree": 3, "disagree": 0}, "on_each_pair's_order": {"agree": 3, "disagree": 0}, "mean_difference": 0.0433, "mean_absolute_difference_as_percent_of_the_mean_size": 4.7, "mean_absolute_difference_in_changes_between_members_as_percent_of_their_mean_size": 20.6}, "B2GP-PLYP-D3(BJ) against ωB97M-V": {"on_each_member's_sign": {"agree": 3, "disagree": 0}, "on_each_pair's_order": {"agree": 3, "disagree": 0}, "mean_difference": 0.16, "mean_absolute_difference_as_percent_of_the_mean_size": 3.9, "mean_absolute_difference_in_changes_between_members_as_percent_of_their_mean_size": 14.2}, "CCSD(T) against ωB97M-V": {"on_each_member's_sign": {"agree": 2, "disagree": 0}, "on_each_pair's_order": {"agree": 1, "disagree": 0}, "mean_difference": 0.21, "mean_absolute_difference_as_percent_of_the_mean_size": 3.2, "mean_absolute_difference_in_changes_between_members_as_percent_of_their_mean_size": 2.9}}}, {"quantity": "the adiabatic ionisation energy, in eV", "methods_and_checks": ["Single points in PySCF, in a triple-zeta basis with diffuse functions (quadruple zeta for CCSD(T)), on ωB97X-D3(BJ) structures, with a shared spin–orbit shift and, unless the value is vertical, zero-point energy. A member may never have been made. Each ion has the lowest form that any start reached. Other isomers weren't searched for, and may lie lower. The check that follows covers only the members that are marked as within it. On 23 measured adiabatic ionisation energies of transition metals' compounds (small oxides, carbonyls, Cp compounds and three monofluorides), ωB97M-V is off by a mean of 0.22 eV (2.9%), which passes the limit of 5% that was set beforehand, as do its trends."], "members": [{"member": "Mo(CO)2", "note": "It's within the check. CCSD(T) is unsure, since its triples move it by 0.76 eV for this value. The singlet of Mo(CO)2 lies too close to its triplet to be sure of its spin.", "ωB97M-V": 6.62, "PBE0-D3(BJ)": 7.08, "r²SCAN-D4": 7.32, "B2GP-PLYP-D3(BJ)": 7.12, "CCSD(T)": 6.81}, {"member": "Mo(CO)(PMe3)", "note": "CCSD(T) is unsure, since its triples move it by 0.70 eV for this value. In the reference determinant of B2GP-PLYP-D3(BJ), Mo(CO)(PMe3) is a mixture of spins (⟨S²⟩ is 2.21, against 2.00 for a pure triplet), which makes B2GP-PLYP-D3(BJ) less sure.", "ωB97M-V": 5.29, "PBE0-D3(BJ)": 5.52, "r²SCAN-D4": 5.71, "B2GP-PLYP-D3(BJ)": 5.67, "CCSD(T)": 5.53}, {"member": "Mo(PMe3)2", "ωB97M-V": 4.03, "PBE0-D3(BJ)": 3.7, "r²SCAN-D4": 3.7, "B2GP-PLYP-D3(BJ)": 3.93}], "agreement": {"margin": 0.05, "all methods": {"on_each_member's_sign": {"agree": 3, "disagree": 0}, "on_each_pair's_order": {"agree": 3, "disagree": 0}}, "PBE0-D3(BJ) against ωB97M-V": {"on_each_member's_sign": {"agree": 3, "disagree": 0}, "on_each_pair's_order": {"agree": 3, "disagree": 0}, "mean_difference": 0.12, "mean_absolute_difference_as_percent_of_the_mean_size": 6.4, "mean_absolute_difference_in_changes_between_members_as_percent_of_their_mean_size": 30.5}, "r²SCAN-D4 against ωB97M-V": {"on_each_member's_sign": {"agree": 3, "disagree": 0}, "on_each_pair's_order": {"agree": 3, "disagree": 0}, "mean_difference": 0.263, "mean_absolute_difference_as_percent_of_the_mean_size": 9.1, "mean_absolute_difference_in_changes_between_members_as_percent_of_their_mean_size": 39.8}, "B2GP-PLYP-D3(BJ) against ωB97M-V": {"on_each_member's_sign": {"agree": 3, "disagree": 0}, "on_each_pair's_order": {"agree": 3, "disagree": 0}, "mean_difference": 0.26, "mean_absolute_difference_as_percent_of_the_mean_size": 6.1, "mean_absolute_difference_in_changes_between_members_as_percent_of_their_mean_size": 23.2}, "CCSD(T) against ωB97M-V": {"on_each_member's_sign": {"agree": 2, "disagree": 0}, "on_each_pair's_order": {"agree": 1, "disagree": 0}, "mean_difference": 0.215, "mean_absolute_difference_as_percent_of_the_mean_size": 3.6, "mean_absolute_difference_in_changes_between_members_as_percent_of_their_mean_size": 3.8}}}, {"quantity": "the adiabatic electron affinity, in eV", "methods_and_checks": ["Single points in PySCF, in a triple-zeta basis with diffuse functions (quadruple zeta for CCSD(T)), on ωB97X-D3(BJ) structures, with a shared spin–orbit shift and, unless the value is vertical, zero-point energy. A member may never have been made. Each ion has the lowest form that any start reached. Other isomers weren't searched for, and may lie lower. The check that follows covers only the members that are marked as within it. On 36 measured adiabatic electron affinities of transition metals' compounds (mostly oxides and carbonyls, with only two halides), ωB97M-V is off by a mean of 0.20 eV (9.8%), which passes the limit of 12% that was set beforehand, as do its trends."], "members": [{"member": "Mo(CO)2", "note": "It's within the check. ωB97M-V is 0.37 eV from CCSD(T) for this value, so the main value is unsure. The singlet of Mo(CO)2 lies too close to its triplet to be sure of its spin.", "ωB97M-V": 1.09, "PBE0-D3(BJ)": 1.27, "r²SCAN-D4": 1.39, "B2GP-PLYP-D3(BJ)": 1.35, "CCSD(T)": 1.46}, {"member": "Mo(CO)(PMe3)", "note": "In the reference determinant of B2GP-PLYP-D3(BJ), Mo(CO)(PMe3) is a mixture of spins (⟨S²⟩ is 2.21, against 2.00 for a pure triplet), which makes B2GP-PLYP-D3(BJ) less sure. The quartet of Mo(CO)(PMe3)⁻ lies too close to its doublet to be sure of its spin. Its own record has more doubts.", "ωB97M-V": 0.53, "PBE0-D3(BJ)": 0.55, "r²SCAN-D4": 0.62, "B2GP-PLYP-D3(BJ)": 0.61, "CCSD(T)": 0.77}, {"member": "Mo(PMe3)2", "note": "In ωB97M-V the anion lies above the neutral and a free electron, so it's at best metastable. The methods disagree on the spin of Mo(PMe3)2⁻: the quartet is lower in B2GP-PLYP-D3(BJ), by up to 0.08 eV. The relaxed Mo(PMe3)2⁻ is taken as the sextet in every method. Mo(PMe3)2⁻ holds its electron so weakly that more diffuse functions might bind it markedly more.", "ωB97M-V": -0.38, "PBE0-D3(BJ)": 0.09, "r²SCAN-D4": 0.28, "B2GP-PLYP-D3(BJ)": -0.11}], "agreement": {"margin": 0.05, "all methods": {"on_each_member's_sign": {"agree": 2, "disagree": 1}, "on_each_pair's_order": {"agree": 3, "disagree": 0}}, "PBE0-D3(BJ) against ωB97M-V": {"on_each_member's_sign": {"agree": 2, "disagree": 1}, "on_each_pair's_order": {"agree": 3, "disagree": 0}, "mean_difference": 0.223, "mean_absolute_difference_as_percent_of_the_mean_size": 33.5, "mean_absolute_difference_in_changes_between_members_as_percent_of_their_mean_size": 30.6}, "r²SCAN-D4 against ωB97M-V": {"on_each_member's_sign": {"agree": 2, "disagree": 1}, "on_each_pair's_order": {"agree": 3, "disagree": 0}, "mean_difference": 0.35, "mean_absolute_difference_as_percent_of_the_mean_size": 52.5, "mean_absolute_difference_in_changes_between_members_as_percent_of_their_mean_size": 38.8}, "B2GP-PLYP-D3(BJ) against ωB97M-V": {"on_each_member's_sign": {"agree": 3, "disagree": 0}, "on_each_pair's_order": {"agree": 3, "disagree": 0}, "mean_difference": 0.203, "mean_absolute_difference_as_percent_of_the_mean_size": 30.5, "mean_absolute_difference_in_changes_between_members_as_percent_of_their_mean_size": 12.9}, "CCSD(T) against ωB97M-V": {"on_each_member's_sign": {"agree": 2, "disagree": 0}, "on_each_pair's_order": {"agree": 1, "disagree": 0}, "mean_difference": 0.305, "mean_absolute_difference_as_percent_of_the_mean_size": 37.7, "mean_absolute_difference_in_changes_between_members_as_percent_of_their_mean_size": 23.2}}}, {"quantity": "the peak of the total cross section for ionisation by electrons, in Å²", "methods_and_checks": ["The binary-encounter-Bethe (BEB) model, on PySCF's Hartree–Fock orbitals with its threshold moved to DFT's ionisation energy, or on G₀W₀'s levels from ωB97X-D3(BJ). Both have core potentials beyond Ne. On 1 measured peak cross section of a transition metal's compound, BEB on Hartree–Fock's levels is off by 0.30 Å² (2.0%), but that is too few to judge."], "members": [{"member": "Mo(CO)2", "note": "The singlet of Mo(CO)2 lies too close to its triplet to be sure of its spin.", "BEB on Hartree–Fock's levels": 11.6, "BEB on G₀W₀'s levels": 13.7}, {"member": "Mo(CO)(PMe3)", "note": "In the reference determinant of B2GP-PLYP-D3(BJ), Mo(CO)(PMe3) is a mixture of spins (⟨S²⟩ is 2.21, against 2.00 for a pure triplet), which makes B2GP-PLYP-D3(BJ) less sure.", "BEB on Hartree–Fock's levels": 22.1, "BEB on G₀W₀'s levels": 26.5}, {"member": "Mo(PMe3)2", "note": "G₀W₀'s first level is over 10% from ωB97M-V's vertical ionisation energy, so the rates, which depend strongly on the threshold, are rougher than usual.", "BEB on Hartree–Fock's levels": 32.8, "BEB on G₀W₀'s levels": 40.7}], "agreement": {"BEB on G₀W₀'s levels against BEB on Hartree–Fock's levels": {"on_each_member's_sign": {"agree": 3, "disagree": 0}, "on_each_pair's_order": {"agree": 3, "disagree": 0}, "mean_difference": 4.8, "mean_absolute_difference_as_percent_of_the_mean_size": 21.7, "mean_absolute_difference_in_changes_between_members_as_percent_of_their_mean_size": 27.4}}}, {"quantity": "the mean static electronic polarisability, in Å³", "methods_and_checks": ["ωB97M-V without its VV10 term, in PySCF, with all electrons in x2c-TZVPPall and diffuse functions. The polarisability is the electronic part alone, from the dipole in small static fields. The check that follows covers only the members that are marked as within it. On 16 measured polarisabilities (of hydrides, halides, three metallocenes and OsO4), ωB97M-V is off by a mean of 0.31 Å³ (3.6%), which passes the limit of 6% that was set beforehand, as do its trends."], "members": [{"member": "Mo(CO)2", "note": "The singlet of Mo(CO)2 lies too close to its triplet to be sure of its spin.", "ωB97M-V": 12.5}, {"member": "Mo(CO)(PMe3)", "note": "In the reference determinant of B2GP-PLYP-D3(BJ), Mo(CO)(PMe3) is a mixture of spins (⟨S²⟩ is 2.21, against 2.00 for a pure triplet), which makes B2GP-PLYP-D3(BJ) less sure.", "ωB97M-V": 21.1}, {"member": "Mo(PMe3)2", "ωB97M-V": 36.2}]}]}